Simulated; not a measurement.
{"step": "Ru(CH3C(CH2)C(CH2)CH2)(CO)3* → Ru(CO)3* + CH3C(CH2)C(CH2)CH2*", "face": "RuAl(100)", "about": "Part of a network of reactions for the thermal atomic layer deposition of RuAl on itself. The slab was cut from the crystal at rev-vdW-DF2's lattice (a = 2.993 Å), and is 8.8 Å thick, with its lowest 57% of atoms held and Al outermost. In rev-vdW-DF2 it had the lowest surface energy of 8 endings of 5 low-index faces that aren't polar, each in its smallest cell, at chemical potentials midway between those of the film's equilibria with its two neighbouring solids. In rev-vdW-DF2's tests of this slab with Cl, CO and an adatom, a finer k-mesh than the energies' moved an energy of adsorption by up to 0.02 eV (0.9%), a wider cell (where the site was the same) by 0.02 eV (0.9%), and more held layers by 0.02 eV (1.2%), where the percentages are of those energies' mean size.", "method": "Plane-wave PAW DFT in our DFT code. rev-vdW-DF2 made the structures and vibrations, from starts that learned potentials proposed, and r²SCAN+rVV10, optB88-vdW and RPBE are single points on those structures. optB88-vdW is close kin to rev-vdW-DF2, so their agreement shows little, and RPBE has no dispersion, so it binds large fragments too weakly. A star marks what is adsorbed. Each fragment is alone in its cell on a clean face, where a film that grows is crowded and rough. Energies are electronic, with no zero-point energy unless they say so. The slab is Al72Ru54, with its lowest 72 atoms held, in a cell of 1.61 nm² by 27.5 Å, with a dipole correction. Its k-mesh is 2×2 shifted for structures and 3×3 for energies, which are extrapolated from a Gaussian smearing of 0.2 eV. Each energy had a search for lower electronic states. rev-vdW-DF2's also tested for a magnet, and the other methods have spin only where it found one. Wavenumbers are with the slab held still, so by the reduced mass the stretch of a bond to one of its atoms is too low, by up to about half where that atom is much the lighter. Reactants and products are each at their lowest found, and apart, from runs that aren't among those timed here. Atoms count as bonded within 1.22 times the sum of their covalent radii plus 0.1 Å, and hollows of different stacking aren't told apart.", "search": "The learned potential PET-MAD began 32 scans, and refined the lowest, which it also tried at 24 other places. Another learned potential climbed from 32 copies of the lowest tops. DFT tried 5 of the lowest paths, and a lower one may exist. Moves between sites and conformers are taken to be faster than the step. One calculator jumped between all these structures, which is the likely cause of any warning on its trajectory's energy.", "known_errors": ["Against 15 barriers of small molecules on Ru, Rh, Ir and NiAl, derived from measurements (three are those of functionals that match molecular beams, one of them RPBE), the mean absolute error was 0.41 eV (46% of the mean size) in rev-vdW-DF2, 0.50 (55%) in r²SCAN+rVV10, 0.35 (39%) in optB88-vdW and 0.16 (18%) in RPBE. On average rev-vdW-DF2 put the 7 from the gas 0.56 eV (77%) too low, the 5 splittings on the surface 0.29 eV (31%) too low and the 3 recombinations 0.28 eV (22%) too high. In rev-vdW-DF2, 29 differences between them of over 0.2 eV (0.87 on average) were 58% off, and 86% had the right sign. So rev-vdW-DF2 missed our pass mark (0.2 eV and 25%, with differences under 50% off and 85% right in sign). RPBE met it. Trends between faces are barely tested. No measured case had a halogen, a precursor or a large ligand, or was on Mo or a silicide.", "In all 26 whole reactions that were checked against tabulated enthalpies (of metal halides, carbonyls and RuO₄), all four methods put the way from the gaseous precursor to the film too far uphill, by a mean 1.6 to 1.9 eV a molecule (47% to 57% of the mean size). Their spread doesn't show this error, and how it's shared among the steps is unknown.", "A random 162 steps were searched again on PET-MAD alone, about three times as hard and from another seed. In rev-vdW-DF2 its top was over 0.1 eV lower (about 14% of a typical barrier) in 24, and that much higher in 11. Only 10 of the lower ones were converged saddles that lead to the products, and those were at most 0.5 eV lower.", "As a test of the program alone, VASP made r²SCAN+rVV10 single points on the same structures for 1099 steps of smaller fragments without spin. Its barriers differed from our DFT code's by a mean 0.004 eV (0.6% of their mean size), and by at most 0.03."], "outcome": "The top is a saddle that was converged on DFT's forces, with a negative curvature along its mode. DFT relaxations from its two sides gave the structures before and after it. Those could stop at 0.05 eV/Å, so either may be a shelf and no true minimum.", "top_above_the_reactants_eV": {"rev-vdW-DF2": 0.01, "r²SCAN+rVV10": 0.0, "optB88-vdW": 0.01, "RPBE": -0.02, "range": "0.03 eV, of values near zero (0.01 eV without RPBE)"}, "reaction_energy_eV": {"rev-vdW-DF2": -1.37, "r²SCAN+rVV10": -1.25, "optB88-vdW": -1.41, "RPBE": -1.72, "range": "0.47 eV, 33% of their mean size (0.16 eV without RPBE)", "signs": "agree"}, "rates": {"about": "By transition-state theory, at kT/h over the highest in free energy of the top and the two sides, with no tunnelling, diffusion or count of equivalent paths. Where two fragments meet, a constant is per site, and is to be multiplied by both coverages. The adsorbate's atoms vibrate harmonically on a rigid slab, with imaginary modes and those under 50 cm⁻¹ raised to that, which understates the entropy of what is loosely bound.", "°C": [200, 300, 400], "forward": {"rev-vdW-DF2_zero_point_change_to_the_top_eV": -0.01, "rev-vdW-DF2_prefactor_over_the_top_at_300_°C_per_s": "4.2e+12", "log10_rate_constant_per_s": {"rev-vdW-DF2": [12.6, 12.6, 12.7], "r²SCAN+rVV10": [12.8, 12.8, 12.8], "optB88-vdW": [12.6, 12.7, 12.7], "RPBE": [12.9, 12.9, 12.9], "range": [0.3, 0.3, 0.2], "range_without_RPBE": [0.2, 0.2, 0.1]}}, "backward": {"rev-vdW-DF2_zero_point_change_to_the_top_eV": 0.02, "rev-vdW-DF2_prefactor_over_the_top_at_300_°C_per_s": "3.1e+12", "log10_rate_constant_per_s": {"rev-vdW-DF2": [-2.5, 0.2, 2.0], "r²SCAN+rVV10": [-1.0, 1.4, 3.0], "optB88-vdW": [-2.9, -0.2, 1.7], "RPBE": [-5.8, -2.6, -0.3], "range": [4.8, 4.0, 3.3], "range_without_RPBE": [1.9, 1.6, 1.3]}}}, "in_rev-vdW-DF2": {"apart": {"Ru(CH3C(CH2)C(CH2)CH2)(CO)3*": "Ru to 4 Al; C to 1 Al (×4)", "Ru(CO)3*": "Ru to 4 Al and 1 Ru", "CH3C(CH2)C(CH2)CH2*": "C to 1 Al (×4)"}, "along_the_path": {"before": {"eV_against_the_top_on_the_structures_mesh": -0.01, "parting_Ru1–C10_Å": 2.36, "bonded": "Ru to 4 Al; C to 1 Al (×4)"}, "top": {"eV_against_the_top_on_the_structures_mesh": 0.0, "parting_Ru1–C10_Å": 2.52, "bonded": "Ru to 4 Al and 1 Ru; C to 1 Al (×3)"}, "after": {"eV_against_the_top_on_the_structures_mesh": -0.85, "parting_Ru1–C10_Å": 4.07, "bonded": "Ru to 4 Al and 1 Ru; C to 1 Al (×3)"}}, "at_the_top": {"bonds_to_the_slab_Å": {"Ru1–Al(s)": [2.67, 2.79, 2.79, 2.96], "Ru1–Ru(s)": [3.13], "C2–Al(s)": [2.1], "C6–Al(s)": [2.07], "C17–Al(s)": [2.42]}, "own_bonds_Å": {"C2–C5": 1.46, "C5–C6": 1.45, "C5–C9": 1.42, "Ru1–C10": 2.52, "C9–C10": 1.47, "C9–C13": 1.51, "Ru1–C17": 1.9, "C17–O18": 1.17, "Ru1–C19": 1.91, "C19–O20": 1.17, "Ru1–C21": 1.91, "C21–O22": 1.17}, "bader_charge_e": -2.8, "bader_charges_e": {"Ru1": 0.02, "C2": -0.55, "C5": -0.02, "C6": -0.54, "C9": -0.21, "C10": -0.23, "C13": -0.01, "C17": 0.68, "O18": -1.12, "C19": 0.73, "O20": -1.13, "C21": 0.72, "O22": -1.13}, "work_function_eV": {"clean": 3.39, "with_it": 4.07}, "d_band_centre_of_the_bonded_atoms_when_clean_eV": -1.23, "largest_move_of_a_slab_atom_Å": 0.23, "wavenumbers_cm-1": "47i 43 67 74 79 86 95 104 112 121 123 134 139 198 221 330 343 349 362 368 396 400 437 448 458 467 475 490 503 535 569 631 644 669 689 745 857 903 917 971 973 1017 1032 1073 1183 1206 1274 1348 1387 1398 1410 1426 1450 1456 1877 1889 1929 2831 2902 2975 2985 3003 3021 3039 3044 3113", "structure_Å": "Ru1 0.00 0.00 1.91; C2 -0.04 -6.11 2.27; H3 0.96 -6.26 2.68; H4 -0.73 -6.85 2.70; C5 -0.57 -4.75 2.40; C6 -2.01 -4.62 2.25; H7 -2.56 -5.52 2.56; H8 -2.48 -3.72 2.67; C9 0.28 -3.61 2.45; C10 -0.25 -2.31 2.88; H11 0.24 -1.93 3.78; H12 -1.33 -2.32 3.04; C13 1.75 -3.81 2.75; H14 2.33 -2.90 2.52; H15 2.22 -4.66 2.21; H16 1.91 -4.04 3.82; C17 0.13 1.82 2.44; O18 0.21 2.80 3.07; C19 -1.74 -0.04 2.71; O20 -2.73 -0.04 3.33; C21 1.71 -0.26 2.73; O22 2.67 -0.39 3.37; Ru(s) 0.00 -0.26 -1.21; Al(s) 0.00 1.89 0.02; Al(s) 2.09 -0.24 0.08; Al(s) -2.09 -0.25 0.08; Al(s) 0.02 -2.42 0.20; Al(s) 0.01 -6.55 0.22; Al(s) -2.16 -4.48 0.18"}}, "notes": ["Whatever has over nine atoms other than H is in a wider cell than the rest. Each energy is taken against its own cell's clean slab."], "run_times": ["a search for a fragment's poses with the learned potential PET-MAD (148 atoms): 1,651 s on 16 vCPUs (AMD EPYC).", "a search for a step's saddles with the learned potential PET-MAD (148 atoms): 2,535 s on 16 vCPUs (AMD EPYC).", "rev-vdW-DF2 search for a saddle and its ends in our DFT code, with the learned potential PET-MAD choosing the steps, 2 runs (148 atoms): 1,048 to 3,451 s each on 16 vCPUs (AMD EPYC).", "rev-vdW-DF2 relaxation of a slab in our DFT code (126 atoms): 84 s on 16 vCPUs (AMD EPYC).", "rev-vdW-DF2 single point on a slab in our DFT code, with a search for lower electronic states, 3 runs (126 to 148 atoms): 52 to 442 s each on 16 vCPUs (AMD EPYC).", "r²SCAN+rVV10 single point on a slab in our DFT code, with a search for lower electronic states, 2 runs (126 to 148 atoms): 325 to 462 s each on 16 vCPUs (AMD EPYC).", "optB88-vdW single point on a slab in our DFT code, with a search for lower electronic states, 2 runs (126 to 148 atoms): 91 to 133 s each on 16 vCPUs (AMD EPYC).", "RPBE single point on a slab in our DFT code, with a search for lower electronic states, 2 runs (126 to 148 atoms): 63 to 93 s each on 16 vCPUs (AMD EPYC).", "searches for saddles and their ends with a learned potential, and not DFT (148 atoms): 14 s on one shared H100.", "rev-vdW-DF2 force constants of an adsorbate by finite differences in our DFT code, 4 runs (148 atoms): 870 to 1,445 s each on 16 vCPUs (AMD EPYC)."]}